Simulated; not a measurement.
{"formula": "C38H8F20Mo2N2O8", "space_group": "P-1", "property": "relaxed structure and formation energy", "method": {"name": "r²SCAN+rVV10", "program": "dft", "known_error": "On molecular and organic crystals with hydrogen in our tests, none with a Hubbard U, it put 14 formation energies 0.1 eV per atom below their measured enthalpies, and made volumes 5% too small, on average. Its competing phases and elements may have used any of our builds. Put on one zero, their energies agreed within 0.13 meV per atom in nine of ten, but about one magnetic run in fifty ended in another state."}, "notes": ["The hull is built from a list of measured and predicted phases of these elements, in the same method. Most of those were relaxed by a learned potential and then loosely by DFT, which in a few left the potential's cell as it was.", "In our tests the cohesive energies of 22 transition metals missed by 0.4 eV per atom on average, and a compound carries its elements' errors in proportion.", "An organic compound can lie far above the hull and still keep, since its bonds change only over high barriers.", "The groups are judged by their atoms' distances, and leave out bonds to metals.", "A label such as H1 counts that element's sites, in the structure's order.", "Our list of phases has no other structure of this formula, so none was compared.", "The gap in r²SCAN+rVV10 is typically 20 to 30% too narrow, by our tests."], "values": {"formation_energy_eV_per_atom": -0.686, "energy_above_hull_meV_per_atom": 365, "cohesive_energy_eV_per_atom": 5.48, "band_gap_eV": 1.35, "gap_is_direct": false, "least_direct_gap_eV": 1.36, "density_g_per_cm3": 2.24, "volume_Å3_per_atom": 11.32, "magnetic_order": "none", "covalent_groups_of_non_metals_per_formula_unit": {"C10H8N2": 1, "C7F5O2": 4}, "dimensions_of_bonding": 1, "is_polar": false, "nearest_neighbours_Å": {"H–C": 1.08, "C–O": 1.26, "C–F": 1.32, "N–C": 1.34, "C–C": 1.38, "Mo–O": 2.06}, "neighbours": {"N": "2 C at 1.34 Å (118° apart) and 1 Mo at 2.51 Å", "H1, H2, H3 and H4": "1 C at 1.08 to 1.09 Å", "Mo": "4 O at 2.06 to 2.14 Å, 1 Mo at 2.12 Å and 1 N at 2.51 Å", "C1, C2, C6, C8, C9, C11, C14, C15, C16 and C19": "1 F at 1.32 to 1.34 Å and 2 C at 1.38 to 1.40 Å", "C3 and C7": "2 O at 1.26 to 1.28 Å (122 to 124° apart) and 1 C at 1.47 to 1.49 Å", "C4, C12 and C17": "3 C at 1.38 to 1.49 Å", "C5 and C13": "1 H at 1.08 to 1.09 Å, 1 N at 1.34 Å and 1 C at 1.38 to 1.39 Å (N–C–C 123°)", "C10 and C18": "1 H at 1.08 Å and 2 C at 1.38 to 1.40 Å (C–C–C 120°)", "O1, O2, O3 and O4": "1 C at 1.26 to 1.28 Å and 1 Mo at 2.06 to 2.14 Å (C–O–Mo 114 to 118°)", "F1, F2, F3, F4, F5, F6, F7, F8, F9 and F10": "1 C at 1.32 to 1.34 Å"}, "lowest_mixture_of_other_formulas": [{"formula": "C", "share_of_atoms": 0.425}, {"formula": "MoF6", "space_group": "Pnma", "share_of_atoms": 0.179, "formation_energy_eV_per_atom": -2.706, "structure_is_from": "the Materials Project"}, {"formula": "NH4(HF)3F", "space_group": "R3c", "share_of_atoms": 0.176, "formation_energy_eV_per_atom": -1.365, "structure_is_from": "the Materials Project"}, {"formula": "CO2", "space_group": "Pa-3", "share_of_atoms": 0.154, "formation_energy_eV_per_atom": -1.384, "structure_is_from": "the Materials Project"}, {"formula": "CF4", "space_group": "C2/c", "share_of_atoms": 0.055, "formation_energy_eV_per_atom": -2.036, "structure_is_from": "the Materials Project"}, {"formula": "N2", "space_group": "P4_2/mnm", "share_of_atoms": 0.011, "formation_energy_eV_per_atom": -0.047, "structure_is_from": "the Materials Project"}], "energy_above_that_mixture_meV_per_atom": 365}, "structure": {"cell": {"a": 8.714, "b": 9.53, "c": 11.055, "alpha": 99.99, "beta": 93.49, "gamma": 101.09}, "sites": [["N", "2i", 0.2465, 0.2514, 0.0164], ["H", "2i", 0.0769, 0.0843, 0.9149], ["H", "2i", 0.242, 0.902, 0.8999], ["H", "2i", 0.3834, 0.7614, 0.8947], ["H", "2i", 0.4322, 0.4048, 0.1133], ["Mo", "2i", 0.0515, 0.4138, 0.0205], ["C", "2i", 0.0531, 0.3301, 0.5649], ["C", "2i", 0.0799, 0.2945, 0.4423], ["C", "2i", 0.1097, 0.4829, 0.7751], ["C", "2i", 0.143, 0.4516, 0.6434], ["C", "2i", 0.1973, 0.1136, 0.9573], ["C", "2i", 0.2017, 0.3815, 0.3973], ["C", "2i", 0.2388, 0.7009, 0.1332], ["C", "2i", 0.2623, 0.5377, 0.596], ["C", "2i", 0.2927, 0.504, 0.4739], ["C", "2i", 0.2918, 0.0116, 0.9485], ["C", "2i", 0.3234, 0.9463, 0.2688], ["C", "2i", 0.3562, 0.8111, 0.2183], ["C", "2i", 0.3953, 0.2921, 0.0671], ["C", "2i", 0.3832, 0.107, 0.6699], ["C", "2i", 0.4198, 0.9745, 0.6212], ["C", "2i", 0.4323, 0.0509, 0.3493], ["C", "2i", 0.447, 0.0522, 0.0029], ["C", "2i", 0.4979, 0.1974, 0.0624], ["C", "2i", 0.5051, 0.7871, 0.2528], ["O", "2i", 0.0429, 0.5886, 0.8097], ["O", "2i", 0.1322, 0.7444, 0.074], ["O", "2i", 0.1427, 0.3991, 0.8444], ["O", "2i", 0.2437, 0.5667, 0.1211], ["F", "2i", -0.0063, 0.1771, 0.3687], ["F", "2i", 0.0616, 0.7552, 0.3911], ["F", "2i", 0.184, 0.9783, 0.2463], ["F", "2i", 0.2355, 0.3446, 0.2827], ["F", "2i", 0.2409, 0.1307, 0.6421], ["F", "2i", 0.3157, 0.8744, 0.5436], ["F", "2i", 0.3547, 0.6521, 0.6707], ["F", "2i", 0.3929, 0.1732, 0.4033], ["F", "2i", 0.4122, 0.5838, 0.4304], ["F", "2i", 0.4529, 0.337, 0.7917]], "relaxed_in": "r²SCAN+rVV10", "before_relaxation": {"source": "a measured one from the Crystallography Open Database", "space_group": "P-1", "cell": {"a": 8.886, "b": 9.931, "c": 11.198, "alpha": 101.16, "beta": 94.7, "gamma": 99.09}, "sites": [["N", "2i", 0.2434, 0.2426, 0.0169], ["H", "2i", 0.0966, 0.081, 0.927], ["H", "2i", 0.2554, 0.9195, 0.913], ["H", "2i", 0.4062, 0.777, 0.9062], ["H", "2i", 0.4226, 0.3727, 0.1027], ["Mo", "2i", 0.0564, 0.4187, 0.0192], ["C", "2i", 0.0608, 0.339, 0.566], ["C", "2i", 0.093, 0.3055, 0.4462], ["C", "2i", 0.1045, 0.4833, 0.7781], ["C", "2i", 0.1406, 0.454, 0.6473], ["C", "2i", 0.1981, 0.1097, 0.9617], ["C", "2i", 0.2091, 0.39, 0.4083], ["C", "2i", 0.2335, 0.6949, 0.1319], ["C", "2i", 0.2542, 0.5389, 0.6059], ["C", "2i", 0.2885, 0.5071, 0.4867], ["C", "2i", 0.2934, 0.0113, 0.9527], ["C", "2i", 0.3238, 0.9344, 0.2643], ["C", "2i", 0.3517, 0.8016, 0.2143], ["C", "2i", 0.3883, 0.28, 0.064], ["C", "2i", 0.3913, 0.1235, 0.6796], ["C", "2i", 0.4231, 0.9935, 0.6325], ["C", "2i", 0.4323, 0.034, 0.3391], ["C", "2i", 0.4463, 0.0507, 0.0034], ["C", "2i", 0.4927, 0.19, 0.0594], ["C", "2i", 0.4982, 0.7766, 0.2472], ["O", "2i", 0.0308, 0.5802, 0.8105], ["O", "2i", 0.1247, 0.7362, 0.0756], ["O", "2i", 0.1457, 0.405, 0.846], ["O", "2i", 0.243, 0.5667, 0.12], ["F", "2i", 0.0152, 0.1927, 0.3696], ["F", "2i", 0.0522, 0.7439, 0.3972], ["F", "2i", 0.1854, 0.9676, 0.2429], ["F", "2i", 0.2461, 0.3565, 0.2947], ["F", "2i", 0.2509, 0.1493, 0.6523], ["F", "2i", 0.3174, 0.8971, 0.5594], ["F", "2i", 0.3357, 0.6512, 0.6824], ["F", "2i", 0.3985, 0.158, 0.3886], ["F", "2i", 0.4014, 0.589, 0.4486], ["F", "2i", 0.4629, 0.347, 0.7954]]}}, "measured": ["Measured at an unlisted temperature: a = 8.886 Å, b = 9.931 Å, c = 11.198 Å, α = 101.16°, β = 94.70° and γ = 99.09° (Han, Acta Crystallographica E, 2011; COD 2231572). The relaxed volume is 7.1% smaller. In the measured cell, the relaxed fractional coordinates put every atom but H within 0.26 Å of its measured place, and every H within 0.32 Å. A measured place of H is often rough, above all where it was found with X-rays, which hardly see H and put it too near the atom that it is bonded to."], "notes_on_the_results": {"notes": ["DFT reaches this structure both by itself and after a learned potential has taken the relaxation's first steps. No distortion of lower symmetry was looked for, except any that an order of spins or orbitals brings, so the crystal may be unstable against one.", "Its volume ends 7% smaller than in the measured structure from which it began. The calculation leaves out thermal and zero-point expansion.", "The strongest bonds, judged by their lengths, form chains, and the shortest contact between those is H–F at 2.49 Å. Between atoms other than H it is F–F at 2.64 Å.", "The formation energy is relative to N₂ molecules, H₂ molecules, bcc Mo, graphite, O₂ molecules and F₂ molecules.", "No moments survive from a start with parallel spins.", "The band gap is indirect, from the zone-boundary point k = (0, 0, 0.5) to the zone-boundary point k = (0.5, 0, −0.5). The least direct gap lies at a point near k = (0.34, −0.18, 0.44). Here k is in the reciprocal axes of the conventional cell."]}, "run_times": {"relaxation_and_ground_state": ["The learned potential PET-MAD, first guess at the structure, which DFT may not use (78 atoms): 63 s on 4 vCPUs (AMD EPYC).", "r²SCAN+rVV10 single point, 2 runs (78 atoms, 12 k-points, spin-polarised): 26 to 29 s each on 16 vCPUs (AMD EPYC).", "r²SCAN+rVV10 relaxation, 4 runs (78 atoms): from 20 s (12 k-points, 2 steps) to 64 s (12 k-points, 12 steps) on 16 vCPUs (AMD EPYC), summing to 2.6 min.", "r²SCAN+rVV10 single point with band energies, 2 runs (78 atoms, 12 k-points): 26 s (bands at 30 k-points) and 28 s (bands at 36 k-points) on 16 vCPUs (AMD EPYC).", "Together these used 75 vCPU-minutes."]}}